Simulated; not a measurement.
{"formula": "Pa2SeCl8", "space_group": "C2/m", "property": "Bader charges", "method": {"name": "r²SCAN+rVV10, with Bader's analysis of the density", "program": "our DFT code", "known_error": "In our tests on over 100 crystals, our DFT code's and VASP's mean charges of an element differed by 0.01 e in the median, and by about 0.3 e at most, in perchlorates, where our DFT code's match a calculation with all the electrons."}, "notes": ["Sites are numbered by element in the order of the structure's list, and are given only where an element's atoms differ by 0.05 e or more.", "A Bader charge is not an oxidation state: in a salt it's usually smaller, and in an alloy it also counts how the atoms share the space.", "Our own script averages the atoms' charges, and gives any maximum of the density on a bond between two like atoms of a non-metal or metalloid to those atoms.", "The values leave out spin–orbit coupling.", "The remaining notes are on the crystal's structure and ground state.", "Few compounds of Pa have been made, so a missing competing phase is likelier than usual.", "Where empty 5f levels set the gap, that in r²SCAN+rVV10 can be far narrower than a hybrid functional's, and we haven't tested it against measurement.", "With spin–orbit coupling a gap in r²SCAN+rVV10 is usually too narrow, so it needn't be nearer the real one than the gap without."], "caution": "The crystal's structure or ground state is in some doubt; see the notes after the results.", "structure": {"cell": {"a": 7.519, "b": 11.302, "c": 8.804, "beta": 96.13}, "sites": [["Pa", "4i", 0.1298, 0, 0.7264], ["Se", "2a", 0, 0, 0], ["Cl", "4i", 0.204, 0, 0.4298], ["Cl", "4i", 0.4557, 0, 0.8088], ["Cl", "8j", 0.1242, 0.2202, 0.7089]], "relaxed_in": "r²SCAN+rVV10", "starting_structure": "a calculated one from the Alexandria database"}, "values": {"mean_charges_e": {"Pa": 2.57, "Se": -0.83, "Cl": -0.54}, "charges_of_unlike_sites_e": {"Cl1": -0.59, "Cl2": -0.52, "Cl3": -0.52}, "mean_basin_volumes_Å3": {"Pa": 18.5, "Se": 43.0, "Cl": 33.0}}, "ground_state": {"method": "r²SCAN+rVV10", "program": "our DFT code", "energy_above_hull_meV_per_atom": 88, "magnetic_order": "none"}, "notes_on_the_results": {"notes": ["The basins leave out 8% of the cell, where the density is under 0.001 electrons per bohr³.", "The remaining notes are on the crystal's structure and ground state.", "The crystal's relaxation moved far from the starting structure."]}, "run_times": {"this_property": ["Our DFT code, r²SCAN+rVV10 single point with Bader charges (11 atoms, 120 k-points): 21 s on 16 vCPUs (Intel Xeon)."]}}